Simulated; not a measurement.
{"formula": "PSe3Cl", "space_group": "P2_1", "property": "relaxed structure and formation energy", "method": {"name": "r²SCAN+rVV10", "program": "dft", "known_error": "On crystals of molecules or chains in our tests, it missed measured formation enthalpies by 0.07 eV per atom and volumes by 3% on average. Its competing phases and elements may have used any of our builds. Put on one zero, their energies agreed within 0.13 meV per atom in nine of ten, but about one magnetic run in fifty ended in another state."}, "notes": ["The hull is built from a list of measured and predicted phases of these elements, in the same method. Most of those were relaxed by a learned potential and then loosely by DFT, which in a few left the potential's cell as it was.", "A label such as Se1 counts that element's sites, in the structure's order.", "Our list of phases has no other structure of this formula, so none was compared.", "The gap in r²SCAN+rVV10 is typically 20 to 30% too narrow, by our tests."], "structure": {"cell": {"a": 6.958, "b": 6.286, "c": 6.805, "beta": 99.37}, "sites": [["P", "2a", 0.2333, 0, 0.1871], ["Se", "2a", 0.1578, 0.8652, 0.8787], ["Se", "2a", 0.1843, 0.3533, 0.1996], ["Se", "2a", 0.4744, 0.4362, 0.7196], ["Cl", "2a", 0.0361, 0.8725, 0.3495]], "relaxed_in": "r²SCAN+rVV10", "before_relaxation": {"source": "a calculated one from the Alexandria database", "space_group": "P2_1", "cell": {"a": 7.428, "b": 6.882, "c": 7.479, "beta": 102.35}, "sites": [["P", "2a", 0.2189, 0, 0.183], ["Se", "2a", 0.1564, 0.8683, 0.8969], ["Se", "2a", 0.167, 0.3251, 0.195], ["Se", "2a", 0.4982, 0.4713, 0.7138], ["Cl", "2a", 0.0381, 0.8719, 0.3218]]}}, "values": {"formation_energy_eV_per_atom": -0.23, "energy_above_hull_meV_per_atom": 29, "cohesive_energy_eV_per_atom": 2.82, "band_gap_eV": 1.92, "gap_is_direct": false, "least_direct_gap_eV": 2.05, "density_g_per_cm3": 3.43, "volume_Å3_per_atom": 29.37, "magnetic_order": "none", "dimensions_of_bonding": 1, "is_polar": true, "nearest_neighbours_Å": {"P–Cl": 2.06, "P–Se": 2.07}, "neighbours": {"P": "1 Cl at 2.06 Å and 3 Se (1 at 2.07 and 2 at 2.25 Å)", "Se1": "1 P at 2.25 Å and 1 Se at 2.35 Å (P–Se–Se 107°)", "Se2": "1 P at 2.25 Å and 1 Se at 2.35 Å (P–Se–Se 100°)", "Se3": "1 P at 2.07 Å", "Cl": "1 P at 2.06 Å"}, "lowest_mixture_of_other_formulas": [{"formula": "P2Se7", "space_group": "P-1", "share_of_atoms": 0.6, "formation_energy_eV_per_atom": -0.041, "structure_is_by_analogy": true}, {"formula": "PCl3", "space_group": "P2_12_12_1", "share_of_atoms": 0.267, "formation_energy_eV_per_atom": -0.875, "structure_is_by_analogy": true}, {"formula": "Se", "share_of_atoms": 0.133}], "energy_above_that_mixture_meV_per_atom": 29}, "notes_on_the_results": {"notes": ["DFT reaches this structure both by itself and after a learned potential has taken the relaxation's first steps. No distortion of lower symmetry was looked for, except any that an order of spins or orbitals brings, so the crystal may be unstable against one.", "The strongest bonds, judged by their lengths, form chains, and the shortest contact between those is Se–Cl at 3.53 Å.", "The formation energy is relative to black P (measured enthalpies usually start from red P or else from white P, which lies higher), trigonal Se and Cl₂ molecules.", "No moments survive from a start with parallel spins.", "The band gap is indirect, from a point near k = (0.29, 0.39, 0.23) to the zone-boundary point k = (0.5, 0, 0). The least direct gap lies at the zone-boundary point k = (0.5, 0, 0). Here k is in the reciprocal axes of the conventional cell."]}, "run_times": {"relaxation_and_ground_state": ["The learned potential PET-MAD, first guess at the structure, which DFT may not use (10 atoms): 11 s on 4 vCPUs (AMD EPYC).", "r²SCAN+rVV10 single point, 2 runs (10 atoms, spin-polarised): 35 s (36 k-points) and 36 s (24 k-points) on 4 vCPUs (Intel Xeon).", "r²SCAN+rVV10 relaxation, 3 runs (10 atoms): from 8 s (126 k-points, 2 steps) to 20 s (36 k-points, 11 steps) on 16 vCPUs, summing to 38 s.", "r²SCAN+rVV10 relaxation (10 atoms, 24 k-points, 2 steps): 18 s on 4 vCPUs (Intel Xeon).", "r²SCAN+rVV10 single point with band energies (10 atoms, 36 k-points, bands at 90 k-points): 17 s on 16 vCPUs (Intel Xeon).", "r²SCAN+rVV10 single point with band energies, 2 runs (10 atoms, 36 k-points): 23 s (bands at 15 k-points) and 31 s (bands at 26 k-points) on 4 vCPUs (Intel Xeon).", "Together these used 25 vCPU-minutes."]}}